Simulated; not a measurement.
{"series": "Adatoms on Cu(100) under 1.5% of biaxial tension", "what_changes": "the adatom", "about": "These values are gathered from the members' own records, and the series may have further members that aren't given here. A pair of members is compared in the methods that have both. The methods disagree on it if two put it in opposite orders, each by more than any stated margin, and it's otherwise too close to tell if one is within that margin. Signs are counted likewise. A percentage is null where the mean size is within the margin. Agreement between methods doesn't show that they're right.", "quantities": [{"quantity": "barrier for hopping, in the easiest direction, in eV", "methods_and_checks": ["Plane-wave PAW in the DFT code. Sites and paths were searched on a learned potential that was corrected to each member's first method, and were converged in every semilocal one, while any hybrid's values are single points. A barrier for hopping is the highest saddle on the lowest route that was found from the adatom's lowest site to a copy of it, less that site's energy. On flat faces, mostly of metals, r²SCAN+rVV10's barriers have a median error of 26% against 87 measurements, which misses our mark of 20%. No strained, capped, alloyed or partly covered metal was among them."], "members": [{"member": "Al", "r²SCAN+rVV10": 0.571, "PBEsol": 0.561, "RPBE": 0.493}, {"member": "Ti", "r²SCAN+rVV10": 0.396, "PBEsol": 0.566, "RPBE": 0.457}, {"member": "Mn", "r²SCAN+rVV10": 0.436, "PBEsol": 0.538, "RPBE": 0.44}, {"member": "Co", "r²SCAN+rVV10": 0.662, "PBEsol": 0.791, "RPBE": 0.606}, {"member": "Ni", "r²SCAN+rVV10": 0.715, "PBEsol": 0.905, "RPBE": 0.774}, {"member": "Cu", "r²SCAN+rVV10": 0.658, "PBEsol": 0.666, "RPBE": 0.542}, {"member": "Mo", "r²SCAN+rVV10": 0.457, "PBEsol": 0.613, "RPBE": 0.474}, {"member": "Ru", "r²SCAN+rVV10": 0.767, "PBEsol": 0.969, "RPBE": 0.802}, {"member": "Ag", "r²SCAN+rVV10": 0.464, "PBEsol": 0.484, "RPBE": 0.361}, {"member": "Ta", "note": "Its own record lists a doubt.", "r²SCAN+rVV10": 0.721, "PBEsol": 0.81, "RPBE": 0.695}, {"member": "W", "note": "Its own record lists a doubt.", "r²SCAN+rVV10": 0.702, "PBEsol": 0.879, "RPBE": 0.693}, {"member": "Ir", "r²SCAN+rVV10": 1.166, "PBEsol": 1.24, "RPBE": 1.133}, {"member": "Pt", "r²SCAN+rVV10": 1.069, "PBEsol": 1.071, "RPBE": 0.95}, {"member": "Au", "r²SCAN+rVV10": 0.636, "PBEsol": 0.649, "RPBE": 0.493}], "agreement": {"margin": 0.02, "all methods": {"on_each_member's_sign": {"agree": 14, "disagree": 0}, "on_each_pair's_order": {"agree": 76, "disagree": 4, "too_close_to_tell": 11}}, "PBEsol against r²SCAN+rVV10": {"on_each_member's_sign": {"agree": 14, "disagree": 0}, "on_each_pair's_order": {"agree": 79, "disagree": 4, "too_close_to_tell": 8}, "mean_difference": 0.0944, "mean_absolute_difference_as_percent_of_the_mean_size": 14.2, "mean_absolute_difference_in_changes_between_members_as_percent_of_their_mean_size": 36.9}, "RPBE against r²SCAN+rVV10": {"on_each_member's_sign": {"agree": 14, "disagree": 0}, "on_each_pair's_order": {"agree": 79, "disagree": 2, "too_close_to_tell": 10}, "mean_difference": -0.0362, "mean_absolute_difference_as_percent_of_the_mean_size": 9.1, "mean_absolute_difference_in_changes_between_members_as_percent_of_their_mean_size": 32.8}}}, {"quantity": "barrier for exchange with a surface atom, in eV", "methods_and_checks": ["Plane-wave PAW in the DFT code. Sites and paths were searched on a learned potential that was corrected to each member's first method, and were converged in every semilocal one, while any hybrid's values are single points. In an exchange the adatom takes a surface atom's place, and that atom becomes the adatom. On flat faces, mostly of metals, r²SCAN+rVV10's barriers have a median error of 26% against 87 measurements, which misses our mark of 20%. No strained, capped, alloyed or partly covered metal was among them."], "members": [{"member": "Al", "r²SCAN+rVV10": 0.661, "PBEsol": 0.626, "RPBE": 0.45}, {"member": "Ti", "r²SCAN+rVV10": 0.697, "PBEsol": 0.577, "RPBE": 0.453}, {"member": "Mn", "r²SCAN+rVV10": 0.825, "PBEsol": 0.732, "RPBE": 0.585}, {"member": "Co", "r²SCAN+rVV10": 0.789, "PBEsol": 0.64, "RPBE": 0.556}, {"member": "Ni", "r²SCAN+rVV10": 0.653, "PBEsol": 0.6, "RPBE": 0.517}, {"member": "Cu", "r²SCAN+rVV10": 0.759, "PBEsol": 0.756, "RPBE": 0.639}, {"member": "Mo", "r²SCAN+rVV10": 0.774, "PBEsol": 0.564, "RPBE": 0.558}, {"member": "Ru", "r²SCAN+rVV10": 0.618, "PBEsol": 0.544, "RPBE": 0.476}, {"member": "Ag", "r²SCAN+rVV10": 0.945, "PBEsol": 0.946, "RPBE": 0.816}, {"member": "Ta", "note": "Its own record lists a doubt.", "r²SCAN+rVV10": 0.402, "PBEsol": 0.357, "RPBE": 0.243}, {"member": "W", "note": "Its own record lists a doubt.", "r²SCAN+rVV10": 0.505, "PBEsol": 0.334, "RPBE": 0.327}, {"member": "Ir", "r²SCAN+rVV10": 0.525, "PBEsol": 0.499, "RPBE": 0.443}, {"member": "Pt", "r²SCAN+rVV10": 0.642, "PBEsol": 0.631, "RPBE": 0.57}, {"member": "Au", "r²SCAN+rVV10": 0.793, "PBEsol": 0.794, "RPBE": 0.708}], "agreement": {"margin": 0.02, "all methods": {"on_each_member's_sign": {"agree": 14, "disagree": 0}, "on_each_pair's_order": {"agree": 64, "disagree": 13, "too_close_to_tell": 14}}, "PBEsol against r²SCAN+rVV10": {"on_each_member's_sign": {"agree": 14, "disagree": 0}, "on_each_pair's_order": {"agree": 69, "disagree": 10, "too_close_to_tell": 12}, "mean_difference": -0.0706, "mean_absolute_difference_as_percent_of_the_mean_size": 10.3, "mean_absolute_difference_in_changes_between_members_as_percent_of_their_mean_size": 47.2}, "RPBE against r²SCAN+rVV10": {"on_each_member's_sign": {"agree": 14, "disagree": 0}, "on_each_pair's_order": {"agree": 70, "disagree": 7, "too_close_to_tell": 14}, "mean_difference": -0.161, "mean_absolute_difference_as_percent_of_the_mean_size": 23.4, "mean_absolute_difference_in_changes_between_members_as_percent_of_their_mean_size": 43.0}}}, {"quantity": "adsorption energy, in eV", "methods_and_checks": ["Plane-wave PAW in the DFT code. Sites and paths were searched on a learned potential that was corrected to each member's first method, and were converged in every semilocal one, while any hybrid's values are single points. An adsorption energy is from the clean slab and the free atom, and is negative where the atom binds. Against 26 measured adsorption energies of metal atoms, nearly all on metals, r²SCAN+rVV10's median error is 26% (0.53 eV; always guessing the measured median gives 15%), and it binds too strongly in 21. That misses our mark of 10%."], "members": [{"member": "Al", "r²SCAN+rVV10": -3.813, "PBEsol": -3.873, "RPBE": -3.057}, {"member": "Ti", "r²SCAN+rVV10": -3.485, "PBEsol": -4.177, "RPBE": -3.12}, {"member": "Mn", "r²SCAN+rVV10": -2.84, "PBEsol": -3.079, "RPBE": -2.182}, {"member": "Co", "r²SCAN+rVV10": -3.456, "PBEsol": -3.748, "RPBE": -2.658}, {"member": "Ni", "r²SCAN+rVV10": -3.469, "PBEsol": -4.125, "RPBE": -2.984}, {"member": "Cu", "r²SCAN+rVV10": -3.454, "PBEsol": -3.404, "RPBE": -2.528}, {"member": "Mo", "r²SCAN+rVV10": -2.699, "PBEsol": -3.201, "RPBE": -2.209}, {"member": "Ru", "r²SCAN+rVV10": -3.909, "PBEsol": -4.582, "RPBE": -3.233}, {"member": "Ag", "r²SCAN+rVV10": -2.867, "PBEsol": -2.795, "RPBE": -1.919}, {"member": "Ta", "note": "Its own record lists a doubt.", "r²SCAN+rVV10": -4.633, "PBEsol": -5.305, "RPBE": -3.854}, {"member": "W", "note": "Its own record lists a doubt.", "r²SCAN+rVV10": -3.565, "PBEsol": -4.22, "RPBE": -3.015}, {"member": "Ir", "r²SCAN+rVV10": -5.089, "PBEsol": -5.808, "RPBE": -4.35}, {"member": "Pt", "r²SCAN+rVV10": -5.461, "PBEsol": -5.642, "RPBE": -4.429}, {"member": "Au", "r²SCAN+rVV10": -3.808, "PBEsol": -3.681, "RPBE": -2.688}], "agreement": {"margin": 0.02, "all methods": {"on_each_member's_sign": {"agree": 14, "disagree": 0}, "on_each_pair's_order": {"agree": 74, "disagree": 12, "too_close_to_tell": 5}}, "PBEsol against r²SCAN+rVV10": {"on_each_member's_sign": {"agree": 14, "disagree": 0}, "on_each_pair's_order": {"agree": 75, "disagree": 11, "too_close_to_tell": 5}, "mean_difference": -0.364, "mean_absolute_difference_as_percent_of_the_mean_size": 10.6, "mean_absolute_difference_in_changes_between_members_as_percent_of_their_mean_size": 41.2}, "RPBE against r²SCAN+rVV10": {"on_each_member's_sign": {"agree": 14, "disagree": 0}, "on_each_pair's_order": {"agree": 78, "disagree": 8, "too_close_to_tell": 5}, "mean_difference": 0.737, "mean_absolute_difference_as_percent_of_the_mean_size": 19.6, "mean_absolute_difference_in_changes_between_members_as_percent_of_their_mean_size": 28.6}}}]}